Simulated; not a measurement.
{"formula": "CsAgF5", "space_group": "Immm", "property": "band gap", "method": {"name": "HSE06, without phonons or spin–orbit coupling", "program": "dft", "known_error": "We have no test on such magnets, and in our tests on 44 magnetic insulators of 3d metals HSE06 missed the measured gap by 0.7 eV on average."}, "notes": ["Whether the gap is direct is judged in the zone of the magnetic cell, which is twice as large as the crystal's primitive cell and folds its bands.", "The remaining notes are on the crystal's structure and ground state.", "r²SCAN can choose the wrong magnetic order, or give one to a crystal that really has none."], "values": {"band_gap_eV": 1.37, "gap_type": "indirect", "least_direct_gap_eV": 1.43, "sizes_of_the_largest_moments_within_atomic_spheres_μB": {"Ag": 0.29}}, "structure": {"cell": {"a": 4.214, "b": 6.814, "c": 8.708}, "sites": [["Cs", "2a", 0, 0, 0], ["Ag", "2c", 0.5, 0.5, 0], ["F", "2d", 0.5, 0, 0.5], ["F", "8l", 0, 0.2014, 0.3478]], "relaxed_in": "r²SCAN", "starting_structure": "a calculated one from the Alexandria database"}, "ground_state": {"method": "r²SCAN", "program": "dft", "energy_above_hull_meV_per_atom": 6, "band_gap_eV": 0.15, "magnetic_order": "antiferromagnetic"}, "notes_on_the_results": {"notes": ["The remaining notes are on the crystal's structure and ground state.", "The crystal's relaxation began in space group C2/m with 7 atoms in the primitive cell, and ended within 0.03 Å of the higher symmetry of space group Immm."]}, "run_times": {"this_property": ["HSE06 single point with band energies, 2 runs (14 atoms, 36 k-points, spin-polarised): 43 s (bands at 7 k-points) and 65 s (bands at 6 k-points) on 16 vCPUs (Intel Xeon)."]}}